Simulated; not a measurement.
{"film": "amorphous In–Ga oxide (In:Ga = 3:1)", "defect": "one H in an oxygen vacancy", "series": "Single H atoms in oxygen vacancies in amorphous In–Ga oxide (In:Ga = 3:1), from site to site", "method": "Plane-wave PAW DFT in our DFT code, at the one k-point (¼, ¼, ¼) and at the film's own fixed lattice. r²SCAN found the structures, with the middle of a smooth cutoff at 330 eV in the searches and then at 540 eV. HSE06, DD-PBE0 and HISS are single points at those structures, at 510 eV. DD-PBE0 has 1/ε∞ = 0.255 of exact exchange, by the film's calculated ε∞, and HISS is a double range-separated hybrid. An even number of electrons was relaxed without spin, and then tested for a lower magnetic state in r²SCAN, but in the hybrids only at saddles with a narrow gap. \"HSE06, relaxed\" is no single point, but has each structure converged again in HSE06. At each charge DFT relaxed starting structures about the site, and for a full shell that stayed there a learned potential proposed more. The lowest form at the site was taken, which needn't be the lowest in the cell. Where hops were searched, it then settled, step by step, into any lower minimum that it reaches with its electrons kept, either over less than 0.2 eV or, if that minimum is no hop away, by a way no higher than its lowest hop. Values are for the settled form unless they say otherwise. Only forms with the H on metal were searched, and a hydroxyl beside trapped electrons may lie lower. Further electrons count as the defect's if a metal within 4.2 Å of the H has a good share of them, so their trap may be a new bond beside it. Some starts at −1 moved metals or an O by 1 to 3 Å to make room for one, and how fast such a form arises is unknown. The learned potential followed up only the first round of those starts, and only where that gave a new or lower form. A formation energy has the Fermi level at the conduction edge, counts O from ½O₂ and H from ½H₂ at rest, and has Kumagai and Oba's correction for a charge's images. A level (q/q′) is the Fermi level at which those charges tie. Levels are counted from the same method's conduction edge in the perfect cell, with its atoms at rest, so a negative one is in the gap and a positive one in the band. That edge is at Γ, from a 2×2×2 mesh. Electrons that spread over more than a quarter of the atoms are the band's, and give no value. Atoms' shares and charges, lengths and harmonic wavenumbers are r²SCAN's. A free energy adds the ideal gas and three modes for each atom that comes or goes, and no other change in the film's vibrations or edges. To see whether the glass itself had relaxed, each full shell's form was undone, with any missing O put back in the best of up to 25 holes. A form one hop away wasn't, and may include such a gain. It's the end of one of the lowest few hops, and others may end lower. In, Ga and Zn count as bonded to O within 2.65, 2.35 and 2.5 Å, and to H within 2.45, 2.2 and 2.25. A bond to O is broken or made if it passes that by 0.15 Å on both sides. Coordinates are in Å from the O, the vacant site, the H or the middle of two H.", "film's_making": "The film is modelled by 8 cubic, periodic and stoichiometric cells of 180 atoms, with no surface and no hydrogen of their own. A learned potential cooled each from a melt, at 10 K/ps from 1,900 to 700 K, at no pressure. r²SCAN relaxed the cells to zero pressure, though a cube keeps a shear stress of about 1 GPa, and aged them: it put a vacancy (neutral, and +2) or a proton at each O, or a hydride beside each metal atom, relaxed, undid that and relaxed again, and kept any form that was over 0.04 eV lower with no O–O or metal–metal bond. A wider search can still find lower ones. A sputtered or ALD film isn't made so, and its structure may differ.", "known_errors": "At 34 sites r²SCAN's search was repeated with twice the effort and another seed. Of their 60 forms, 49 kept their energy within 0.05 eV. Seven came out lower, by up to 0.4 eV (about 30% of r²SCAN's gap), and four higher, by up to 0.75. Forms in five compositions were relaxed again in cells eight times as large, in r²SCAN at the lower cutoff and with no new search. Some bare vacancies then gave their electrons to the band, and fell by 0.4 to 1.5 eV (30% of r²SCAN's gap or more), so the small cell can hold forms that a film wouldn't. They were all three neutral ones whose filled level lay within 0.3 eV of the conduction edge, three of 13 from there to 0.7, and seven of nine at +1 within 0.6, but none of 13 deeper forms. With electrons kept at the defect, 39 levels moved by 0.05 eV (root mean square; 4% of that gap), and 81 formation energies by 0.06, but 20 others, in which more than five atoms move over 0.5 Å, by 0.18 (15%). At the same structures, 16 r²SCAN levels differed in VASP by 0.04 eV, and 40 formation energies by 0.07 (root mean squares; 3 and 5% of the gap). From each method's conduction edge, 29 levels lay on average 0.57 eV higher in r²SCAN than in the RPA with G₀W₀'s edge, and 0.40 higher in HSE06 (19 and 14% of G₀W₀'s gap). DD-PBE0's and HISS's differed from the RPA's by 2 and 5% of it (root mean squares), though their gaps are 17% wider. Those tests were made before starts that rearrange the film were added at −1. With about twice the starts, that form's energy then stayed within 0.05 eV at 11 of 16 sites, fell at two, by up to 0.7 eV (about half of r²SCAN's gap), and rose at three, by up to 0.5. In cells eight times as large, 20 forms with two electrons trapped beside one H were relaxed again too. Five of the nine whose filled level lay over r²SCAN's conduction edge or within 0.3 eV of it gave them to the band, but none of 11 deeper ones. With their electrons kept, their levels moved by 0.05 eV (root mean square; 3% of r²SCAN's gap). ", "lab_check": "We found no measured thermodynamic level or formation energy of this defect in an amorphous film, so those and their trends with composition are unchecked. In crystalline ZnO, r²SCAN makes H on an O site a shallow donor, as is observed. Five of hydrogen's harmonic wavenumbers in crystalline ZnO and In₂O₃ were 5.3% from measured ones in r²SCAN (root mean square, with the stretches' anharmonicity taken out), which just misses our bar of 5%. This defect's two were 8% low and 5% high. HSE06's gap of amorphous InGaZnO₄ is 21% under measured ones, and DD-PBE0's and HISS's are 8 to 9% over.", "cell": {"atoms": "In54 Ga18 O108", "side_Å": 13.27, "film's_density_g/cm³": 6.51}, "site": "cell 1, site 102 (In2Ga2), an O that was chosen at random, apart from its cell's others", "that_O_in_the_perfect_film": {"its_metals_(and_how_many_O_each_has)": "Ga at 1.89 Å (4 O), Ga at 1.98 Å (5 O), In at 2.15 Å (6 O), In at 2.45 Å (6 O)", "Bader_charge_e": -1.32, "electron's_potential_energy_over_the_mean_at_O_eV": -0.24, "atoms_within_3.5_Å_xyz": "O 0.00 0.00 0.00; Ga 0.84 -0.52 1.62; Ga -0.37 -1.21 -1.52; In -2.02 0.69 0.26; In 0.52 1.85 -1.53; O -0.07 0.21 -2.73; O -2.30 -0.83 -1.26; O 1.59 2.27 0.31; O 2.65 -0.49 1.17; O -1.32 2.56 -0.74; O -0.58 -2.86 -0.58; O -0.06 -1.96 2.24; O 2.02 -2.00 -1.42; O 0.95 0.64 3.05; O -1.97 1.84 1.97; O -2.86 -0.96 1.55; Ga 3.11 1.26 0.62"}, "cell's_gap_eV": {"r²SCAN": 1.26, "HSE06": 2.26, "DD-PBE0": 3.0, "HISS": 3.22, "HSE06, relaxed": 2.33}, "calculated_static_permittivity_in_the_correction": 15.0, "charges": [{"charge": "+1", "starting_structures": "27", "hydrogen_is": "H on metal", "hydrogen": [{"nearest_O_Å": 2.496, "its_metals": "Ga at 1.70 Å (5 O), In at 2.22 Å (5 O), In at 2.32 Å (6 O)", "Bader_charge_e": -0.49}], "from_the_chosen_site_Å": 0.49, "film's_change": {"furthest_move": "O by 1.36 Å", "move_over_0.5_Å": "9 O, 1 In and 1 Ga", "bonds_broken": "6 In–O", "bonds_made": "4 In–O and 3 Ga–O"}, "atoms_within_3.5_Å_xyz": "H 0.00 0.00 0.00; Ga -0.23 -1.23 -1.15; In 0.35 1.84 -1.19; In -2.10 0.45 0.89; O -0.12 0.15 -2.49; O -0.83 -0.82 2.28; O -2.37 -0.84 -0.76; O 1.41 2.18 0.71; O 1.79 -1.80 -1.06; O -1.49 2.35 -0.27; Ga 0.97 -0.92 2.52; O -0.56 -2.81 -0.07; O 2.47 -0.43 1.56; Ga 3.05 1.30 0.99", "H's_wavenumbers_cm⁻¹": [1406, 923, 801], "formation_energy_eV": {"r²SCAN": 2.94, "HSE06": 2.96, "DD-PBE0": 3.3, "HISS": 3.83}, "of_which_the_images'_correction_in_r²SCAN_eV": 0.04, "to_add_for_a_free_energy_eV": {"note": "Those two gases can't be in equilibrium together. In H₂, water sets a far lower potential for O, which wasn't calculated."}}, {"charge": "0", "starting_structures": "6, of which 3 gave electrons to the conduction band", "hydrogen_is": "H on metal", "hydrogen": [{"nearest_O_Å": 2.706, "its_metals": "Ga at 1.66 Å (3 O), In at 1.96 Å (5 O)", "Bader_charge_e": -0.49}], "trapped_electrons": {"of_the_highest_filled_level": "In with 4 O has 26% (and gains 0.36 e), In with 5 O has 13% (and gains 0.22 e)", "closest_of_those_metals": "In–In at 2.90 Å, against 3.11 in the perfect film"}, "from_the_chosen_site_Å": 0.61, "film's_change": {"furthest_move": "O by 2.17 Å", "move_over_0.5_Å": "8 O, 3 In and 1 Ga", "bonds_broken": "9 In–O", "bonds_made": "7 In–O and 1 Ga–O"}, "trapped_electrons'_Kohn–Sham_level_eV": {"r²SCAN": -0.21, "HSE06": -0.74, "DD-PBE0": -1.43, "HISS": -1.35, "HSE06, relaxed": -0.81}, "formation_energy_eV": {"r²SCAN": 4.72, "HSE06": 4.42, "DD-PBE0": 4.43, "HISS": 4.5, "HSE06, relaxed": 4.42}}, {"charge": "−1", "starting_structures": "74, of which 56 gave electrons to the conduction band, 1 trapped their charge elsewhere in the film and 1 went to another place or bonding", "hydrogen_is": "H on metal", "hydrogen": [{"nearest_O_Å": 2.706, "its_metals": "Ga at 1.67 Å (3 O), In at 1.97 Å (5 O)", "Bader_charge_e": -0.49}], "trapped_electrons": {"of_the_highest_filled_level": "In with 4 O has 24% (and gains 0.61 e), In with 4 O has 15% (and gains 0.40 e)", "closest_of_those_metals": "In–In at 2.71 Å, against 3.11 in the perfect film"}, "from_the_chosen_site_Å": 0.62, "film's_change": {"furthest_move": "O by 2.28 Å", "move_over_0.5_Å": "12 O, 4 In and 1 Ga", "bonds_broken": "10 In–O", "bonds_made": "9 In–O and 1 Ga–O"}, "atoms_within_3.5_Å_xyz": "H 0.00 0.00 0.00; Ga 1.00 -0.56 1.21; In -1.90 0.52 -0.12; O 1.59 2.16 -0.34; O 0.22 -2.08 1.75; O 2.68 -0.52 0.49; In 0.60 1.59 -2.23; O -1.16 2.22 -1.28; O -2.17 -1.07 -1.54; O -1.69 1.77 1.50; O 1.17 0.59 2.62; Ga -0.60 -1.69 -2.33; O 0.58 -2.63 -1.24; O -2.83 -0.98 1.14; O 0.01 -0.21 -3.27; Ga 3.17 1.22 -0.01; In -0.61 3.38 0.58", "H's_wavenumbers_cm⁻¹": [1620, 857, 704], "trapped_electrons'_Kohn–Sham_level_eV": {"r²SCAN": 0.04, "HSE06": -0.44, "DD-PBE0": -1.11, "HISS": -0.89, "HSE06, relaxed": -0.57}, "formation_energy_eV": {"r²SCAN": 5.02, "HSE06": 4.49, "DD-PBE0": 4.18, "HISS": 4.22, "HSE06, relaxed": 4.42}, "of_which_the_images'_correction_in_r²SCAN_eV": 0.06, "to_add_for_a_free_energy_eV": {"note": "Those two gases can't be in equilibrium together. In H₂, water sets a far lower potential for O, which wasn't calculated."}}], "level_(+1/−1)_from_the_conduction_edge_eV": {"r²SCAN": 1.04, "HSE06": 0.77, "DD-PBE0": 0.44, "HISS": 0.2}, "stable_charge_at_the_conduction_edge,_before_any_hop": {"r²SCAN": "+1", "HSE06": "+1", "DD-PBE0": "+1", "HISS": "+1"}, "those_methods_agree_on_it": true, "formation_energy_of_this_site's_vacancy_with_no_H,_before_any_settling_elsewhere,_by_charge_eV": {"+2": {"r²SCAN": 2.27, "HSE06": 2.32, "DD-PBE0": 2.99, "HISS": 3.45, "HSE06, relaxed": 2.37}, "0": {"r²SCAN": 4.15, "HSE06": 3.97, "DD-PBE0": 4.0, "HISS": 4.45, "HSE06, relaxed": 3.96}}, "energy_of_filling_it_from_H₂,_for_each_H,_with_electrons_at_the_conduction_edge_eV": {"from charge 0 to +1": {"r²SCAN": -1.22, "HSE06": -1.01, "DD-PBE0": -0.69, "HISS": -0.62}, "from charge +2 to +1": {"r²SCAN": 0.67, "HSE06": 0.64, "DD-PBE0": 0.31, "HISS": 0.38}}, "notes": ["At charge +1, relaxing in HSE06 led to another structure, with a move of 0.6 Å, so that has no value.", "At charge +1, the film doesn't go back once the defect is undone, but in r²SCAN stays 0.62 eV over where it began.", "At charge 0, in r²SCAN, the highest filled level lies over the conduction edge or within 0.6 eV of it, so in a larger cell the band may take its electrons.", "At charge 0, the program warns of unconfirmed_state in relaxed HSE06.", "At charge −1, in r²SCAN, the highest filled level lies over the conduction edge or within 0.3 eV of it, so in a larger cell the band may take its electrons.", "At charge −1, the film doesn't go back once the defect is undone, but in r²SCAN stays 0.76 eV over where it began."], "note_on_the_runs": "A run of rough relaxations has up to four, with the time of all and the steps of the longest.", "run_times": ["rough r²SCAN relaxations of a search, in our DFT code, 12 runs (180 atoms): 74 to 484 s each on 8 vCPUs (AMD EPYC).", "relaxations with a learned potential, and not DFT, 2 runs (180 atoms): 5 to 9 s each on one shared H100.", "rough r²SCAN relaxations of a search, in our DFT code, 46 runs (180 atoms): 167 to 2,607 s each on 4 vCPUs (AMD EPYC, AMD EPYC 9755, Intel Xeon).", "r²SCAN relaxation and single point, in our DFT code, 5 runs (180 atoms): 195 to 696 s each on 8 vCPUs (AMD EPYC, AMD EPYC 9755, Intel Xeon).", "single points in HSE06, DD-PBE0, HISS, with the search for lower states, in our DFT code, 3 runs (180 atoms): 40 to 218 s each on one H100.", "HSE06 relaxation and single point, in our DFT code, 3 runs (180 atoms): 24 to 85 s each on one H100.", "r²SCAN force constants by finite differences, in our DFT code, 3 runs (180 atoms): 294 to 581 s each on 8 vCPUs (AMD EPYC, AMD EPYC 9755, Intel Xeon).", "the molecule O₂ in each method, in our DFT code (2 atoms): 43 s on one H200.", "the molecule H₂ in each method, in our DFT code (2 atoms): 44 s on one H200.", "rough r²SCAN relaxations of a search, in our DFT code (180 atoms): 10 s on one H200.", "r²SCAN relaxation and single point, in our DFT code (180 atoms): 19 s on one H200.", "single points in HSE06, DD-PBE0, HISS, with the search for lower states, in our DFT code (180 atoms): 48 s on one H200.", "HSE06 relaxation and single point, in our DFT code (180 atoms): 31 s on one H200.", "single points in r²SCAN, HSE06, DD-PBE0, HISS, with the search for lower states, in our DFT code (180 atoms): 139 s on one H200.", "single points in HSE06, with the search for lower states, in our DFT code (180 atoms): 42 s on one H200."]}